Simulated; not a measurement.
{"material": "amorphous Ni₅₁N₂₈Si₂₁", "nominal_atomic_percent": {"N": 28.0, "Ni": 51.0, "Si": 21.0}, "how_its_cells_were_made": "The learned potential PET-MAD-S 1.6 cooled 6 melts of about 100 atoms (starting temperature 2000 to 2400 K) at 45 to 53 K/ps, with its pressure corrected to DFT's, to 45% of their starting temperature, and then to 300 K in a few ps. VASP, in r²SCAN at one k-point, without spin, then relaxed each glass's atoms and volume at 0 K. Springs keep nitrogen atoms from pairing while a cell is hot, so a real melt might lose that nitrogen as gas. So fast a quench leaves more disorder than a real glass has, and the composition may really crystallise or unmix. A quench can leave far fewer Si–N bonds than a sputtered film has.", "caution": "Some of these results are doubtful; see the notes after them.", "cell": "Number 1 of 6. One cell's values scatter about the glass's.", "atoms_in_the_cell": {"N": 28, "Ni": 51, "Si": 21}, "structure": {"method": "A learned potential's quench, relaxed in r²SCAN by VASP.", "cubic_cell_side_angstrom": 10.239, "positions_angstrom": {"N": [[3.82, 0.42, 3.37], [6.79, 3.43, 6.71], [10.05, 3.54, 9.75], [2.59, 8.36, 5.41], [6.6, 6.3, 7.02], [8.66, 6.07, 9.96], [6.28, 0.76, 7.35], [3.47, 0.68, 6.36], [5.13, 8.03, 8.58], [7.16, 1.09, 4.4], [8.9, 1.64, 7.99], [6.31, 4.72, 3.71], [5.21, 5.25, 9.36], [0.65, 0.05, 6.61], [1.94, 1.52, 9.96], [1.25, 6.63, 6.99], [7.2, 2.8, 9.44], [2.54, 4.29, 9.52], [2.35, 8.93, 8.09], [4.59, 2.71, 0.31], [4.26, 0.34, 9.07], [7.76, 8.87, 9.56], [5.21, 7.68, 3.92], [1.11, 2.69, 7.6], [3.11, 8.62, 0.41], [4.26, 2.86, 7.82], [2.65, 5.61, 4.72], [3.72, 6.05, 7.22]], "Ni": [[0.78, 5.93, 4.44], [0.0, 10.19, 4.81], [9.39, 4.7, 0.84], [7.9, 4.95, 6.92], [4.22, 1.84, 2.25], [4.82, 3.71, 3.59], [7.25, 4.84, 9.7], [8.6, 1.22, 1.42], [0.88, 7.77, 8.43], [6.13, 8.32, 10.21], [2.95, 5.41, 2.85], [1.14, 10.1, 9.05], [9.29, 7.89, 4.74], [4.98, 3.44, 6.19], [9.73, 6.43, 6.59], [5.93, 8.3, 2.32], [2.64, 2.78, 6.57], [1.99, 5.53, 8.2], [2.0, 0.2, 3.09], [9.98, 7.1, 0.62], [7.57, 6.64, 1.12], [6.31, 0.35, 1.42], [8.65, 7.49, 8.7], [6.72, 8.36, 4.6], [0.46, 4.23, 6.69], [6.91, 2.2, 2.89], [8.9, 0.02, 9.19], [6.94, 4.47, 2.0], [9.3, 3.38, 2.83], [10.18, 9.17, 2.43], [8.16, 9.13, 1.04], [7.32, 0.05, 5.88], [1.33, 7.1, 2.37], [9.48, 9.04, 7.04], [3.95, 9.77, 1.68], [7.07, 3.59, 4.88], [5.62, 0.27, 3.79], [7.43, 6.01, 4.58], [2.01, 2.85, 2.76], [8.14, 10.12, 3.43], [9.81, 5.23, 8.76], [3.76, 7.26, 1.5], [0.76, 2.73, 4.81], [3.73, 1.7, 4.71], [6.88, 9.22, 8.01], [8.76, 1.94, 4.82], [3.82, 8.78, 3.9], [1.95, 5.64, 0.54], [5.31, 6.1, 3.05], [9.18, 5.87, 2.95], [0.69, 0.74, 0.93]], "Si": [[7.67, 7.57, 6.51], [1.34, 8.71, 0.61], [8.18, 7.88, 2.87], [5.16, 6.42, 7.98], [7.22, 2.14, 7.77], [3.62, 1.21, 0.16], [4.18, 3.84, 9.27], [1.39, 3.02, 9.28], [6.31, 2.52, 0.72], [2.84, 3.88, 4.7], [2.73, 6.71, 6.04], [0.86, 4.76, 2.3], [8.9, 2.27, 9.72], [1.26, 8.4, 4.18], [9.25, 4.46, 4.93], [2.3, 9.7, 6.55], [5.46, 6.08, 0.71], [0.0, 1.34, 3.03], [3.77, 8.93, 9.07], [4.59, 1.14, 7.58], [10.19, 1.66, 6.77]]}}, "density": {"method": "The volume that VASP's r²SCAN gave after the learned potential's quench.", "known_error": "Against 31 measured amorphous metals it was 3% high on average, and its root-mean-square error in a change was 9%.", "g_per_cm3": 6.15}, "resistivity": {"method": "Calculated by the Kubo–Greenwood formula, in r²SCAN without spin, by our plane-wave PAW DFT code, at 500 eV on a shifted 3×3×3 mesh. The formula's delta function is broadened to a half-width of 0.1 eV at 1/e of its height. The conductivity is averaged over the axes. The structure is VASP's relaxed one, with no thermal motion, so the temperature enters only by the Fermi function. Spin–orbit coupling, localisation beyond the cell, and a real sample's impurities, voids and surfaces are left out.", "known_error": "It narrowly missed our bar on 93 measured amorphous metals with under 40% of Mn, Fe and Co. It was about 10% low on average, and the root-mean-square error of the logarithm was 26% (32% among films), against 53% for one constant. By a split made afterwards, the 71 that are based on transition metals give 21% against 28%, with 83% of clearly different pairs in the right order, where our bar is 85%. All ten that measure over 300 µΩ cm came out at 0.4 to 0.7 of that. Only one of the 93 held nitrogen, and none was a boride or phosphide of an early transition metal.", "at_300_k_microohm_cm": 277.0, "at_other_broadenings_microohm_cm": {"0.05 eV": 313.0, "0.2 eV": 269.0, "0.4 eV": 262.0}, "notes_on_the_results": {"cautions": ["The ten checked alloys that were calculated at over 200 µΩ cm came out at 0.5 to 1.4 of their measured values, and mostly too low."]}}, "density_of_states": {"method": "Our sums over the same levels, in r²SCAN without spin, by our plane-wave PAW DFT code, each broadened by exp(−x²/s²) with s = 0.15 eV, and counting both spins.", "known_error": "It wasn't checked against measurements. A measured Sommerfeld coefficient is larger than the bare one, by the electrons' coupling to vibrations and spins.", "at_the_fermi_level_per_ev_and_atom": 0.56}, "notes_on_the_results": {"caution": ["Some or all of this alloy's cells have partly unmixed, into domains about as wide as a cell. So the values can depend on the cell's size, and needn't be a uniform glass's."]}, "run_times": ["r²SCAN ground state and Kubo–Greenwood sums in our DFT code (100 atoms): 159 s on 16 vCPUs (AMD EPYC)."]}